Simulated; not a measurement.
{"molecule": "Cu(allyl)2", "what": "The cross section and rate for the ionisation of bis(allyl)copper by electrons, with its polarisability, in the gas", "formula": "C6H10Cu", "ligands": {"allyl": "allyl"}, "about": "Each species is calculated as one molecule in vacuum, in its lowest form found. Molecules are chosen to fill series, and some have never been made.", "series": ["The ions of M(allyl)2, in the gas", "The ions of CuX2, in the gas"], "method": {"structure": "The lowest form found of the neutral, a doublet, from starts that the learned potential OrbMol-v2 proposed. It was relaxed in ωB97X-D3(BJ), in PySCF.", "cross_section": "The binary-encounter-Bethe (BEB) model of Kim and Rudd (Phys. Rev. A 50, 3954), a formula with no fitted constant, on the binding and kinetic energies of Hartree–Fock orbitals from PySCF 2.15.1. Those are in def2-TZVP. The level with the largest share (81%) of the orbital that ωB97X-D3(BJ)'s ion lacks is moved to ωB97M-V's vertical ionisation energy, as is any that lies above that, and the others keep Hartree–Fock's energies, which are often too deep. The rates depend strongly on those levels, so they're rougher than the peak. It's the total over all the ions that a collision gives, but leaves out excitation followed by autoionisation. Orbitals of like energies are listed together. Atoms beyond Ne have that basis uncontracted, and SBKJC core potentials, after Huo and Kim (Chem. Phys. Lett. 319, 576). Ionisation from those cores is left out.", "on_G₀W₀'s_levels": "The same sum, on ωB97X-D3(BJ)'s orbitals in that basis, with their binding energies from PySCF's G₀W₀ (density-fitted, by analytic continuation), and with no level moved. Each estimates a band of the photoelectron spectrum, without spin–orbit coupling, though beyond about 20 eV a real band often breaks up into satellites. Levels that DFT puts deeper than 40 eV only keep DFT's energies, and are marked so. A level's make-up is Löwdin's, in the free atoms' orbitals. Each spin has levels of its own, which only roughly stand for the ion's multiplets.", "dipole_and_polarisability": "ωB97M-V without its VV10 term, in PySCF, with all electrons in x2c-TZVPPall and diffuse functions. The polarisability is the electronic part alone, from the dipole in small static fields."}, "checks_against_measurements": ["On 1 measured peak cross section of a transition metal's compound, BEB on Hartree–Fock's levels is off by 0.30 Å² (2.0%), but that is too few to judge. BEB on G₀W₀'s levels is off by 9.7%.", "The rates, and the cross sections away from the peak, aren't checked.", "On 23 measured first photoelectron bands of transition metals' compounds (mostly closed shells), G₀W₀ is off by a mean of 0.25 eV (2.6%) and at most 0.7 eV, which passes the limit of 5% that was set beforehand. Their deeper levels aren't checked.", "On 16 measured polarisabilities (of hydrides, halides, three metallocenes and OsO4), ωB97M-V is off by a mean of 0.31 Å³ (3.6%), which passes the limit of 6% that was set beforehand, as do its trends. It had no case like this one, so this counts as unchecked."], "doubts": ["Some of these results are doubtful; see the notes after them."], "vertical_ionisation_energy_eV": {"ωB97M-V": 6.32, "PBE0-D3(BJ)": 6.27, "r²SCAN-D4": 6.21, "B2GP-PLYP-D3(BJ)": 6.39, "CCSD(T)": 6.27}, "Hartree–Fock_orbitals_[binding_eV,kinetic_eV,electrons]": [[7.0, 41.0, 1, "moved to the ionisation energy"], [7.9, 26.8, 1], [8.4, 67.9, 1], [8.7, 29.4, 1], [12.0, 29.6, 2], [13.3, 27.7, 1], [13.3, 32.6, 1], [13.7, 54.3, 1], [13.9, 32.9, 2], [13.9, 40.1, 1], [14.3, 34.7, 4], [15.8, 56.9, 1], [15.9, 39.6, 2], [15.9, 46.5, 1], [16.5, 139.4, 1], [16.9, 92.6, 1], [17.4, 232.2, 1], [17.6, 29.1, 1], [17.6, 93.0, 1], [17.6, 185.6, 2], [18.5, 257.7, 2], [18.6, 223.2, 1], [19.2, 179.0, 1], [19.6, 203.6, 1], [20.1, 150.6, 1], [20.6, 33.2, 1], [20.7, 45.1, 1], [20.8, 57.6, 1], [21.1, 141.4, 1], [24.8, 38.8, 3], [25.1, 48.1, 1], [29.5, 40.0, 4], [94.9, 137.9, 3], [97.7, 138.9, 2], [98.8, 139.4, 1], [145.4, 72.6, 2], [305.5, 435.9, 12]], "BEB_cross_section_Å²": {"8 eV": 0.289, "10 eV": 1.09, "12 eV": 1.9, "15 eV": 3.44, "20 eV": 6.74, "30 eV": 11.8, "50 eV": 16.2, "70 eV": 17.2, "100 eV": 17.0, "200 eV": 13.9, "500 eV": 8.54, "1000 eV": 5.31}, "its_peak": {"eV": 78, "Å²": 17.3}, "BEB_rate_coefficient_for_Maxwellian_electrons_m³_per_s": {"kT = 2 eV": {"value": 1.2e-15, "with_the_methods'_highest_and_lowest_ionisation_energies": [1.2e-15, 1.3e-15]}, "kT = 3 eV": {"value": 6.1e-15, "with_the_methods'_highest_and_lowest_ionisation_energies": [6.1e-15, 6.3e-15]}, "kT = 5 eV": {"value": 2.9e-14, "with_the_methods'_highest_and_lowest_ionisation_energies": [2.9e-14, 2.9e-14]}, "kT = 10 eV": {"value": 1.3e-13, "with_the_methods'_highest_and_lowest_ionisation_energies": [1.3e-13, 1.3e-13]}}, "on_G₀W₀'s_levels": {"G₀W₀_levels_[binding_eV,kinetic_eV,electrons,make-up]": [[6.3, 71.2, 1, "87% C 2p"], [7.2, 28.9, 1, "94% C 2p"], [8.2, 37.4, 1, "93% C 2p"], [9.7, 182.4, 1, "69% Cu 3d, 27% C 2p"], [9.7, 203.1, 1, "73% Cu 3d, 20% C 2p"], [10.2, 214.9, 3, "79% Cu 3d"], [10.3, 243.6, 3, "90% Cu 3d"], [10.6, 197.8, 1, "71% Cu 3d, 24% C 2p"], [10.7, 100.5, 1, "62% C 2p, 30% Cu 3d"], [11.0, 105.0, 1, "59% C 2p, 32% Cu 3d"], [11.3, 173.2, 1, "61% Cu 3d, 30% C 2p"], [12.3, 31.1, 2, "65% C 2p, 28% H 1s"], [13.0, 34.2, 3, "61% C 2p, 34% H 1s"], [13.2, 34.0, 1, "67% C 2p, 29% H 1s"], [13.2, 82.5, 1, "49% C 2p, 25% Cu 3d"], [13.3, 43.6, 1, "61% C 2p, 30% H 1s"], [13.4, 61.1, 2, "60% C 2p"], [14.7, 36.2, 4, "69% C 2p, 24% H 1s"], [16.1, 28.2, 2, "64% C 2p, 28% H 1s"], [16.2, 37.3, 2, "60% C 2p, 26% H 1s"], [18.5, 34.2, 4, "36% C 2p, 33% H 1s"], [21.5, 39.7, 4, "48% C 2s, 26% C 2p"], [25.1, 40.3, 4, "67% C 2s"], [79.9, 137.4, 6, "100% Cu 3p", "DFT's"], [123.7, 72.1, 2, "98% Cu 3s", "DFT's"], [279.7, 435.5, 12, "99% C 1s", "DFT's"]], "BEB_cross_section_Å²": {"8 eV": 0.308, "10 eV": 1.01, "12 eV": 1.94, "15 eV": 3.93, "20 eV": 7.9, "30 eV": 13.8, "50 eV": 18.8, "70 eV": 20.1, "100 eV": 19.9, "200 eV": 16.5, "500 eV": 10.3, "1000 eV": 6.44}, "its_peak": {"eV": 79, "Å²": 20.2}, "BEB_rate_coefficient_for_Maxwellian_electrons_m³_per_s": {"kT = 2 eV": 1.3e-15, "kT = 3 eV": 6.6e-15, "kT = 5 eV": 3.3e-14, "kT = 10 eV": 1.5e-13}, "agreement": "Its first level, at 6.29 eV, is 1% below ωB97M-V's vertical ionisation energy. Its peak is 17% above that on Hartree–Fock's levels, and its rate at kT = 3 eV is 8% above theirs."}, "in_ωB97M-V": {"dipole_moment_D": 0.48, "mean_polarisability_Å³": 18.3}, "atoms_in_ωB97X-D3(BJ)_Å": "Cu 0.000 0.000 0.000; C 0.954 0.910 1.562; C 0.444 -0.353 1.979; C 0.885 -1.593 1.511; H 0.535 1.821 1.997; H 1.993 0.979 1.222; H -0.466 -0.351 2.595; H 0.372 -2.514 1.797; H 1.840 -1.686 0.983; C -0.301 1.008 -1.774; C -0.655 -0.363 -1.908; C -1.685 -0.998 -1.206; H -1.072 1.737 -1.499; H 0.544 1.399 -2.345; H 0.043 -1.010 -2.457; H -1.827 -2.078 -1.282; H -2.484 -0.414 -0.735", "notes_on_the_results": {"doubts": ["In ωB97M-V, Cu(allyl)2⁺ at the neutral's structure is a mixture of spins (⟨S²⟩ is 0.30, against 0.00 for a pure singlet), and no energy is corrected for that."]}, "run_times": ["ωB97X-D3(BJ) relaxations of a neutral species, with its vibrations, and its single points in four functionals and with spin–orbit coupling, and its ions at that structure, its Hartree–Fock orbitals and its dipole in small fields, in PySCF (17 atoms): 1,057 s on 8 vCPUs (AMD EPYC).", "ωB97X-D3(BJ) single points of a neutral and its cation, with the neutral's Hartree–Fock orbitals and G0W0 levels, in PySCF (17 atoms): 302 s on 8 vCPUs (AMD EPYC)."]}